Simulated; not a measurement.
{"formula": "Mg3Ni4Ga", "space_group": "I4/mmm", "property": "orbital make-up of the electronic states", "method": {"name": "r²SCAN, with Löwdin's projections of the states", "program": "our DFT code", "known_error": "In our tests on 61 crystals, our DFT code and VASP agreed within 0.05 eV on a centre and 1 point on a share nine times in ten, but another choice of orbitals often changes a share by 10 to 60% of itself, and typically moves a centre by 0.1 eV, or by 0.3 for an early metal's d and 0.7 for a metal's p."}, "notes": ["Our DFT code projects the states on free atoms' orbitals, made orthogonal by Löwdin's method, and our own script averages over energy, so counts and shares are approximate.", "A shell's centre is the mean energy of the middle 80% of its filled states, over all its element's atoms, and its marks are the means around their 10% and 90% points. Its count includes its share of the bonds, so a formally empty shell has one too.", "Energies are from the Fermi level, and states are counted down to −12 eV, or −17 for Ga 4s and Ga 4p. A shell may have gaps between its marks, so its centre is a mean and needn't be a level. Weight in a distant band can pull a mark far out, and the centre too.", "Densities of states are of both spins, and are converged to about 5%, except beside narrow peaks and in dips. Those at the Fermi level are averaged over about 0.1 eV, so beside a steep edge they take in its tail.", "The rest of the states lies in shells that aren't named, such as most elements' outer s, or in no orbital, as between the atoms. Most metals' empty p shells aren't projected on, so their neighbours' counts and shares take in part of that weight."], "caution": "The crystal's structure or ground state is in some doubt; see the notes after the results.", "structure": {"cell": {"a": 4.186, "c": 12.007}, "sites": [["Mg", "2a", 0, 0, 0], ["Mg", "4e", 0, 0, 0.2515], ["Ni", "8g", 0, 0.5, 0.1174], ["Ga", "2b", 0, 0, 0.5]], "relaxed_in": "r²SCAN", "starting_structure": "a calculated one from the Alexandria database"}, "values": {"filled_shells": {"Ni 3d": {"electrons_per_atom": 9.0, "centre_eV": -1.95, "lower_mark_eV": -3.1, "upper_mark_eV": -1.1}, "Ga 4s": {"electrons_per_atom": 1.4, "centre_eV": -7.34, "lower_mark_eV": -9.3, "upper_mark_eV": -3.4}, "Ga 4p": {"electrons_per_atom": 3.1, "centre_eV": -3.71, "lower_mark_eV": -6.2, "upper_mark_eV": -0.9}}, "states_at_the_fermi_level_per_eV_per_atom": 0.45, "mean_states_per_eV_per_atom_in_ranges_from_the_fermi_level": {"−1.5 to 0 eV": 0.9, "−0.3 to 0 eV": 0.32, "0 to 0.3 eV": 0.56, "0 to 1.5 eV": 0.37}, "shares_at_the_fermi_level_percent": {"Ni 3d": 61, "Ga 4p": 12, "Ga 4s": 1, "the rest": 26}, "states_at_the_fermi_level_per_eV_per_atom_of_its_element": {"Ni 3d": 0.54, "Ga 4s": 0.046, "Ga 4p": 0.44}}, "ground_state": {"method": "r²SCAN", "program": "our DFT code", "energy_above_hull_meV_per_atom": 80, "magnetic_order": "ferromagnetic", "kind_of_order_is_decided_in_this_method": false}, "notes_on_the_results": {"notes": ["Within 1.5 eV of the Fermi level the density of states, per eV and atom and averaged over about 0.1 eV, is highest (3.25) at the lower end of that range. Within 1.5 eV of the Fermi level it is lowest (0.24) at the upper end of that range.", "The remaining notes are on the crystal's structure and ground state.", "The magnetic order is undecided, since the lowest states are too close to rank with confidence. DFT often gives a metal weak moments that the real one lacks, so this one's may not be real."]}, "run_times": {"this_property": ["Our DFT code, r²SCAN single point with density of states (8 atoms, 9×9×9 k-mesh, 17×17×17 k-mesh for the density of states, spin-polarised): 25 s on 16 vCPUs (AMD EPYC)."]}}